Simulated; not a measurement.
{"formula": "TlAsSe2", "space_group": "P2_1/c", "property": "an insulator's band gap by Slater's half-occupation idea, a semilocal stand-in for GW", "method": {"name": "the DFT-1/2 method, starting from the crystal as relaxed in r²SCAN+rVV10", "program": "VASP 6.6.1; Quantum ESPRESSO 7.5 for the free atoms' tabulated potentials", "run_in": "PBEsol-1/2", "in_general": "Ferreira, Marques and Teles's method (2008) adds to PBEsol the change in an atom's potential on losing half an electron, cut off to give the widest gap. It is self-consistent, without spin–orbit coupling. Against Tran and Blaha's measured gaps (2017), ours average 0.3 eV too wide for 32 semiconductors (at worst 1.0), and too narrow for five wide-gap oxides (0.5), seven wide-gap halides (1.0), and copper(I) oxide and halides (0.9). Quantum ESPRESSO's atomic code gives that change in the potential, and VASP the levels. Our own scripts trim the change, add it to the PAW data, choose the shells and radii, and find the band edges.", "caveats": ["Its base functional and its rule for d shells were kept here partly because the alternatives overshot measured gaps further, and this crystal may have been among those compared."]}, "values": {"band_gap_in_PBEsol-1/2_in_eV": 1.81, "excess_of_the_least_direct_gap_over_the_band_gap_in_PBEsol-1/2_in_eV": 0}, "structure": {"cell": {"a": 6.258, "b": 23.682, "c": 12.416, "beta": 107.32}, "sites": [["Tl", "4e", 0.0546, 0.1796, 0.2783], ["Tl", "4e", 0.1395, 0.5655, 0.6044], ["Tl", "4e", 0.1523, 0.0771, 0.6179], ["Tl", "4e", 0.3253, 0.172, 0.9959], ["As", "4e", 0.2198, 0.708, 0.0045], ["As", "4e", 0.3701, 0.6871, 0.7456], ["As", "4e", 0.4038, 0.5538, 0.3561], ["As", "4e", 0.4217, 0.0559, 0.3955], ["Se", "4e", -0.0013, 0.6866, 0.7598], ["Se", "4e", 0.1511, 0.6946, 0.478], ["Se", "4e", 0.2209, 0.0631, 0.1636], ["Se", "4e", 0.2255, 0.5638, 0.1488], ["Se", "4e", 0.3423, 0.044, 0.8705], ["Se", "4e", 0.3464, 0.5432, 0.8877], ["Se", "4e", 0.4344, 0.1929, 0.5485], ["Se", "4e", 0.4402, 0.7145, 0.2153]], "relaxed_in": "r²SCAN+rVV10", "starting_structure": "a measured one from the Crystallography Open Database"}, "notes_on_the_results": {"notes": ["Band gap in PBEsol-1/2, by VASP, on the structure that r²SCAN+rVV10 gave: 1.81 eV, direct, at a point near k = (0.5, 0.23, 0). Here k is in the reciprocal axes of the conventional cell.", "In plain PBEsol, the valence top's projection on the atoms' orbitals is 63% Se p and 26% Tl s. Half an electron was taken from each of Se 4p and Tl 6s.", "The radii were scanned on a coarser k-mesh, where plain PBEsol gives a gap of 0.94 eV. Each shell was scanned with the other kept shells corrected. With Se 4p's potential cut off at 1.57, 1.84 and 2.15 Å, the gap is 1.67, 1.80 and 1.73 eV, against 1.03 without it, so 1.88 Å was taken, at the peak of a curve through those. With Tl 6s's potential cut off at 1.48, 1.74 and 2.03 Å, the gap is 1.75, 1.80 and 1.75 eV, against 1.39 without it, so 1.73 Å was taken, at the peak of a curve through those.", "With the correction, the projection is 68% Se p and 22% Tl s at the valence top, and 47% As p and 24% Se p at the conduction bottom.", "Band gap in r²SCAN+rVV10 itself, by our DFT code in the ground state: 1.16 eV, direct, at a point near k = (0.5, 0.23, 0)."]}, "run_times": {"this_calculation": ["VASP, PBEsol-1/2 ground state and band-edge search, with the coarser runs that choose the correction (64 atoms, 8 k-points): 4.8 h on 60 vCPUs (AMD EPYC)."]}}